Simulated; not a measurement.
{"formula": "Ba3Ce2UP6", "space_group": "C2/m", "property": "plasma frequency and Fermi velocity", "method": {"name": "r²SCAN+rVV10", "program": "The DFT code and BoltzTraP2 26.3.1", "known_error": "In our tests on 28 metals, its plasma frequencies missed the measured ones by 13% in the median and were mostly too high, most of all in the magnets Fe and FeSn, at 1.7 and 2.6 times the measured."}, "notes": ["BoltzTraP2 interpolated the bands from 280 irreducible k-points. The sums over the Fermi surface are at 300 K, without spin–orbit coupling. The plasma frequency is Drude's, unscreened. All electrons are taken to have one mean free path λ, which isn't calculated. Correlations that make electrons heavier are left out.", "In reality an actinide's 5f bands are much changed by spin–orbit coupling and by correlation, which are left out, so these figures are only a rough guide wherever those bands reach the Fermi level.", "These are the figures of the magnetic order that is given, and can change much with that order.", "Where Ce's 4f states lie at the Fermi level, their correlation can make the real velocity and plasma frequency far lower.", "The remaining notes are on the crystal's structure and ground state.", "r²SCAN leaves the 4f electron of trivalent Ce at the Fermi level, which can make an insulator a metal. A partly filled 4f shell has several states in r²SCAN, and a calculation can end in one that is up to 0.1 eV per atom above the lowest.", "A partly filled 5f shell has several states in r²SCAN, and a calculation can end in one that is up to 0.1 eV per atom above the lowest, with another gap and another ranking of the magnetic orders. In our tests, r²SCAN's volumes for metals with moments on uranium ran from 4% too small to 7% too large.", "r²SCAN+rVV10 can give a metal moments that are too large, or that the real one lacks, and can choose the wrong order."], "caution": "Some of these results are doubtful; see the notes after them.", "values": {"plasma_frequency_eV": 0.16, "rms_fermi_velocity_1e5_m_per_s": 0.14, "resistivity_times_mean_free_path_1e-16_ohm_m2": 292, "lowest_plasma_frequency_eV": 0.04, "highest_plasma_frequency_eV": 0.19, "resistivity_times_mean_free_path_along_best_axis_1e-16_ohm_m2": 196, "resistivity_times_mean_free_path_along_worst_axis_1e-16_ohm_m2": null}, "structure": {"cell": {"a": 7.388, "b": 12.793, "c": 7.674, "beta": 108.71}, "sites": [["Ba", "2a", 0, 0, 0], ["Ba", "4g", 0, 0.3308, 0], ["Ce", "4h", 0, 0.1662, 0.5], ["U", "2d", 0, 0.5, 0.5], ["P", "4i", 0.2496, 0, 0.7049], ["P", "8j", 0.2273, 0.3404, 0.7034]], "relaxed_in": "r²SCAN+rVV10", "starting_structure": "a calculated one from the Alexandria database"}, "ground_state": {"method": "r²SCAN+rVV10", "program": "dft", "energy_above_hull_meV_per_atom": 10, "magnetic_order": "antiferromagnetic"}, "notes_on_the_results": {"notes": ["The plasma frequency is 0.19 eV along b, 0.19 along a and 0.04 normal to the ab plane, with a root mean square of 0.16. On their own k-mesh, these sums have 1.39 states per eV and atom at the Fermi level.", "The resistivity times λ is 196 × 10⁻¹⁶ Ω m² along b, 204 along a and 3800 normal to the ab plane, with a harmonic mean of 292. A product of over 999 isn't given as a value, since it is only rough, and the k-mesh's noise can make it far too low.", "A plasma frequency under 0.2 eV may be mostly the k-mesh's noise.", "The remaining notes are on the crystal's structure and ground state.", "The ground state's moments on uranium are the spins alone, without the orbital moments that spin–orbit coupling brings. The real moments on uranium, and their order, may be quite different, and in many such metals they vanish.", "The ground state's Fermi level lies less than 0.1 eV above a gap of about 0.6 eV, with 2 electrons between them for every 24 atoms. DFT can miss strong correlation in the 5f bands of uranium, so the real states at the Fermi level may be quite different."]}, "run_times": {"this_property": ["r²SCAN+rVV10 single point with band energies, 5 runs (24 atoms, 147 k-points, spin-polarised): from 1.9 min (bands at 42 k-points) to 5.4 min (bands at 320 k-points) on 16 vCPUs, summing to 15 min.", "BoltzTraP2, band interpolation and Boltzmann transport, 3 runs (24 atoms, 8 bands): from 3 s (42 irreducible k-points) to 4 s (280 irreducible k-points) on 4 vCPUs (AMD EPYC), summing to 10 s.", "Together these used 4.1 vCPU-hours."]}}